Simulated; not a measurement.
{"formula": "BaZrZnAs3", "space_group": "P2_1/m", "property": "plasma frequency and Fermi velocity", "method": {"name": "r²SCAN+rVV10", "program": "The DFT code and BoltzTraP2 26.3.1", "known_error": "In our tests on 28 metals, its plasma frequencies missed the measured ones by 13% in the median and were mostly too high, most of all in the magnets Fe and FeSn, at 1.7 and 2.6 times the measured."}, "notes": ["BoltzTraP2 interpolated the bands from 3916 irreducible k-points. The sums over the Fermi surface are at 300 K, without spin–orbit coupling. The plasma frequency is Drude's, unscreened. All electrons are taken to have one mean free path λ, which isn't calculated. Correlations that make electrons heavier are left out."], "structure": {"cell": {"a": 8.609, "b": 4.013, "c": 9.383, "beta": 111.94}, "sites": [["Ba", "2e", 0.2217, 0.25, 0.2498], ["Zr", "2e", 0.6789, 0.25, 0.1404], ["Zn", "2e", 0.0908, 0.25, 0.6], ["As", "2e", 0.1081, 0.25, 0.8679], ["As", "2e", 0.5285, 0.25, 0.8329], ["As", "2e", 0.7636, 0.25, 0.4552]], "relaxed_in": "r²SCAN+rVV10", "starting_structure": "a calculated one from the Alexandria database"}, "values": {"plasma_frequency_eV": 2.61, "rms_fermi_velocity_1e5_m_per_s": 3.89, "resistivity_times_mean_free_path_1e-16_ohm_m2": 30.6, "lowest_plasma_frequency_eV": 1.4, "highest_plasma_frequency_eV": 3.11, "resistivity_times_mean_free_path_along_best_axis_1e-16_ohm_m2": 20.0, "resistivity_times_mean_free_path_along_worst_axis_1e-16_ohm_m2": 106}, "ground_state": {"method": "r²SCAN+rVV10", "program": "dft", "energy_above_hull_meV_per_atom": 92, "magnetic_order": "none"}, "notes_on_the_results": {"notes": ["The plasma frequency is 3.11 eV at 3° from [101], 2.96 along b and 1.40 at 3° from [10−1], with a root mean square of 2.61. On their own k-mesh, these sums have 0.43 states per eV and atom at the Fermi level.", "The resistivity times λ is 20.0 × 10⁻¹⁶ Ω m² at 2° from [101], 26.1 along b and 106 at 3° from [10−1], with a harmonic mean of 30.6."]}, "run_times": {"this_property": ["r²SCAN+rVV10 single point with band energies, 10 runs (12 atoms, 144 k-points): from 10 s (bands at 74 k-points) to 2.3 min (bands at 1,958 k-points) on 16 vCPUs, summing to 7.2 min.", "BoltzTraP2, band interpolation and Boltzmann transport, 4 runs (12 atoms): from 2 s (4 bands, 74 irreducible k-points) to 8 s (5 bands, 1,404 irreducible k-points) on 4 vCPUs (AMD EPYC), summing to 17 s.", "BoltzTraP2, band interpolation and Boltzmann transport (12 atoms, 5 bands, 3,916 irreducible k-points): 58 s on 32 vCPUs (AMD EPYC).", "Together these used 2.5 vCPU-hours."]}}